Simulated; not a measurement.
{"formula": "CaZrTeO6", "space_group": "P-31c", "property": "effective masses", "method": {"name": "r²SCAN without spin–orbit coupling or phonons, as the bare bands' conductivity masses, averaged over each edge's carriers at 300 K", "program": "The DFT code and BoltzTraP2 26.3.1", "known_error": "We have no test on bands as narrow as its holes', whose masses depend strongly on the functional, and whose real carriers often hop as small polarons, while in our tests the electrons' masses of 12 semiconductors were 8% off HSE06's."}, "notes": ["A carrier's mass is the harmonic mean over directions.", "The distance to the next band is the least at one k-point, among the states within 0.1 eV of the edge.", "The remaining notes are on the crystal's structure and ground state.", "The crystal lies 43 meV per atom above another structure of this formula, one from our own calculations in space group Pna2_1.", "The gap in r²SCAN is typically 20 to 30% too narrow, by our tests."], "structure": {"cell": {"a": 5.378, "c": 9.818}, "sites": [["Ca", "2b", 0, 0, 0], ["Zr", "2c", "1/3", "2/3", 0.25], ["Te", "2d", "2/3", "1/3", 0.25], ["O", "12i", 0.0247, 0.3799, 0.6407]], "relaxed_in": "r²SCAN", "starting_structure": "a calculated one from the Alexandria database"}, "values": {"electron_mass_mₑ": 1.0, "electron_masses_by_direction_mₑ": {"in the ab plane": 0.72, "along c": 6.2}, "electron_density_of_states_mass_mₑ": 1.3, "effective_density_of_conduction_states_at_300_K_per_cm3": 3.9e+19, "conduction_bottom_at": "Γ", "distance_to_the_next_conduction_band_eV": 0.0, "hole_mass_mₑ": 6.6, "hole_masses_by_direction_mₑ": {"in the ab plane": 6.2, "along c": 7.5}, "hole_density_of_states_mass_mₑ": 16, "effective_density_of_valence_states_at_300_K_per_cm3": 1.6e+21, "valence_top_at": "M", "distance_to_the_next_valence_band_eV": 0.0}, "ground_state": {"method": "r²SCAN", "program": "dft", "energy_above_hull_meV_per_atom": 43, "magnetic_order": "none"}, "run_times": {"this_property": ["r²SCAN single point with band energies (18 atoms, 48 k-points, bands at 40 k-points): 16 s on 4 vCPUs (AMD EPYC).", "r²SCAN single point with band energies, 4 runs (18 atoms, 48 k-points): from 9 s (bands at 84 k-points) to 27 s (bands at 320 k-points) on 16 vCPUs (AMD EPYC), summing to 81 s.", "BoltzTraP2, band interpolation and Boltzmann transport (18 atoms, 8 bands, 326 irreducible k-points): 8 s on 4 vCPUs (AMD EPYC).", "Together these used 23 vCPU-minutes."]}}